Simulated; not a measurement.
{"formula": "CsSrCo2Br8", "space_group": "P-1", "property": "orbital make-up of the electronic states", "method": {"name": "r²SCAN+U+rVV10 (U = 2.3 eV on Co), with Löwdin's projections of the states", "program": "our DFT code", "known_error": "In our tests on eleven compounds of Cr to Ni, VASP's U, which acts on other orbitals than our DFT code's, gave the d states 1 to 9 points more of the valence edge, in one made the lowest empty state another band's, and moved the d states' centre up by up to 0.4 eV and the anion's p down by up to 0.6 in the five where those were compared, while another choice of orbitals often changes a share by 10 to 60% of itself."}, "notes": ["Our DFT code projects the states on free atoms' orbitals, made orthogonal by Löwdin's method, and our own script averages over energy, so counts and shares are approximate.", "A shell's centre is the mean energy of the middle 80% of its filled states, over all its element's atoms, and its marks are the means around their 10% and 90% points. Its count includes its share of the bonds, so a formally empty shell has one too.", "Energies are from the valence-band top, and states are counted down to −12 eV, or −17 for Cs 5p and Br 4p. A shell may have gaps between its marks, so its centre is a mean and needn't be a level. Weight in a distant band can pull a mark far out, and the centre too.", "The U lowers the filled states of the shell that it acts on and raises the empty ones, so these figures depend on its size.", "The shares of the highest filled and the lowest empty state are means over any states that are degenerate with them. Those within 0.3 eV can differ, since a flatter band nearby can outweigh that state.", "The rest of the states lies in shells that aren't named, such as most elements' outer s, or in no orbital, as between the atoms. Most metals' empty p shells aren't projected on, so their neighbours' counts and shares take in part of that weight.", "The empty d shell of Sr is projected on for the shares, and not for the counts.", "The empty d shell of Cs isn't projected on, so the other atoms' shares take in part of that weight.", "The d shell of Sr is wide enough to take in part of the neighbours' states, so its weight in the filled states can be too high.", "These states are calculated without spin–orbit coupling, which would split Br 4p and Cs 5p.", "The remaining notes are on the crystal's structure and ground state.", "A non-collinear magnetic order, of which none was calculated, may be lower.", "In our tests on five chlorides and bromides, the gap in r²SCAN with a U was up to 1.5 eV too narrow.", "r²SCAN+U+rVV10 can choose the wrong magnetic order, or give one to a crystal that really has none.", "With a U, an order of the d orbitals can distort a crystal far more than it really does."], "caution": "The crystal's structure or ground state is in some doubt; see the notes after the results.", "structure": {"cell": {"a": 6.855, "b": 6.945, "c": 10.384, "alpha": 107.76, "beta": 90.55, "gamma": 119.02}, "sites": [["Cs", "1a", 0, 0, 0], ["Sr", "1f", 0.5, 0, 0.5], ["Co", "2i", 0.2687, 0.4938, 0.752], ["Br", "2i", 0.0765, 0.8789, 0.3159], ["Br", "2i", 0.2217, 0.7834, 0.6984], ["Br", "2i", 0.3669, 0.6236, 0.0002], ["Br", "2i", 0.4101, 0.5154, 0.3296]], "relaxed_in": "r²SCAN+U+rVV10 (U = 2.3 eV on Co)", "starting_structure": "a calculated one from the Alexandria database"}, "values": {"filled_shells": {"Cs 5p": {"electrons_per_atom": 6.0, "centre_eV": -6.75, "lower_mark_eV": -6.8, "upper_mark_eV": -6.7}, "Co 3d": {"electrons_per_atom": 7.2, "centre_eV": -3.27, "lower_mark_eV": -4.8, "upper_mark_eV": -0.7}, "Br 4p": {"electrons_per_atom": 5.6, "centre_eV": -1.49, "lower_mark_eV": -3.2, "upper_mark_eV": -0.3}}, "shares_within_0.3_eV_of_the_valence_band_top_percent": {"Br 4p": 84, "Co 3d": 14, "Sr 4d": 1, "the rest": 1}, "shares_within_0.3_eV_of_the_conduction_band_bottom_percent": {"Br 4p": 86, "Co 3d": 13, "the rest": 2}, "shares_of_the_highest_filled_state_percent": {"Br 4p": 92, "Co 3d": 7, "the rest": 1}, "shares_of_the_lowest_empty_state_percent": {"Br 4p": 85, "Co 3d": 14, "the rest": 2}}, "ground_state": {"method": "r²SCAN+U+rVV10", "program": "our DFT code", "energy_above_hull_meV_per_atom": 96, "magnetic_order": "antiferromagnetic"}, "notes_on_the_results": {"notes": ["The highest energy at which Cs 5p holds most of the states is −6.69 eV, and the next band begins 1.85 eV above that.", "The remaining notes are on the crystal's structure and ground state.", "The crystal's relaxation began in space group R-3 with 12 atoms in the primitive cell, and didn't keep that symmetry.", "The electrons with a U may settle in several states, and this is the lowest that a search found in this cell."]}, "run_times": {"this_property": ["Our DFT code, r²SCAN+U+rVV10 single point with density of states, 2 runs (24 atoms, 45 k-points, 240-point k-mesh for the density of states, spin-polarised): 5.4 to 6.2 min each on 16 vCPUs (Intel Xeon).", "Of these, the runs added for the analysis of the shells (methods run: r²SCAN+U+rVV10) used 86 vCPU-minutes.", "Of these, the runs added for the analysis of the band edges (methods run: r²SCAN+U+rVV10) used 1.7 vCPU-hours.", "A calculation may also rest on runs that weren't added for it."]}}